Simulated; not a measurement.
{"series": "A molecule breaks one of a surface atom's bonds (the etchant: F₂; the proton's relay: none; the surface: Ge(100)-(2×1), with one F on each dimer atom; the site: 1; the atom's end groups: F; the atom's bonds to the solid: 3; the kind of bond: one to the solid)", "what_changes": "the bond", "about": "These values are gathered from the members' own records, and the series may have further members that aren't given here. A pair of members is compared in the methods that have both. The methods disagree on it if two put it in opposite orders, each by more than any stated margin, and it's otherwise too close to tell if one is within that margin. Signs are counted likewise. A percentage is null where the mean size is within the margin. Agreement between methods doesn't show that they're right.", "quantities": [{"quantity": "the reaction energy, in eV", "methods_and_checks": ["Plane-wave PAW DFT on slabs in VASP 6.6.1, with no zero-point terms. A learned potential proposed the structures, r²SCAN+rVV10 converged them, and any other method is a single point on those. Where 17 saddles from the same search were set against experiments, mostly for small molecules on silicon and metals, r²SCAN+rVV10's energy from the gas was off by 0.38 eV on average (70% of their mean size), and too low in 16. Against seven measured activation energies of eliminations from silanes, halodisilanes and germanes in the gas, r²SCAN+rVV10 with zero-point terms was off by 0.18 eV on average (8%), and missed our mark on the changes between like reactions (0.28 eV off, or about 100% of their mean size). On those molecules ωB97M-V (7%) and CCSD(T) (5%) met our marks. The highest step of one atom's removal didn't predict the measured activation energies of eight whole etches of Si and SiO₂, and missed our mark. Three of those, all by halogens or their atoms, had a stage for which no path to a stable product was found, and the other five were off by 0.8 eV on average (about 80%). These checks, and any counts of repeated searches, are from calculations in our DFT code, another code. The quickest 26 of 28 steps that were searched afresh in both codes had the same sort of outcome, though in one a search found only a part of the path. Their r²SCAN+rVV10 barriers and other energies differed by a mean 0.018 eV (under 2%), and by at most 0.05 eV but for two reaction energies (0.13 and 0.28 eV), whose searches probably found different products. The other 2 weren't compared. RPBE has no dispersion term, so can put a state that dispersion binds, as it does a large adsorbed molecule, far too high. The methods' agreement is therefore also counted without it."], "members": [{"member": "to *Ge (a back bond)", "note": "Its own record lists a doubt. A search for the etchant's first reaction there has a record of its own.", "r²SCAN+rVV10": -5.81, "HSE06-D3(BJ)": -5.47, "rev-vdW-DF2": -5.49, "RPBE": -4.91}, {"member": "to *GeF (a dimer bond)", "note": "Its own record lists a doubt. A search for the etchant's first reaction there has a record of its own.", "r²SCAN+rVV10": -6.86, "HSE06-D3(BJ)": -6.58, "rev-vdW-DF2": -6.42, "RPBE": -5.74}], "agreement": {"margin": 0.03, "all methods but RPBE": {"on_each_member's_sign": {"agree": 2, "disagree": 0}, "on_each_pair's_order": {"agree": 1, "disagree": 0}}, "all methods": {"on_each_member's_sign": {"agree": 2, "disagree": 0}, "on_each_pair's_order": {"agree": 1, "disagree": 0}}, "HSE06-D3(BJ) against r²SCAN+rVV10": {"on_each_member's_sign": {"agree": 2, "disagree": 0}, "on_each_pair's_order": {"agree": 1, "disagree": 0}, "mean_difference": 0.31, "mean_absolute_difference_as_percent_of_the_mean_size": 4.9, "mean_absolute_difference_in_changes_between_members_as_percent_of_their_mean_size": 5.7}, "rev-vdW-DF2 against r²SCAN+rVV10": {"on_each_member's_sign": {"agree": 2, "disagree": 0}, "on_each_pair's_order": {"agree": 1, "disagree": 0}, "mean_difference": 0.38, "mean_absolute_difference_as_percent_of_the_mean_size": 6.0, "mean_absolute_difference_in_changes_between_members_as_percent_of_their_mean_size": 11.4}, "RPBE against r²SCAN+rVV10": {"on_each_member's_sign": {"agree": 2, "disagree": 0}, "on_each_pair's_order": {"agree": 1, "disagree": 0}, "mean_difference": 1.01, "mean_absolute_difference_as_percent_of_the_mean_size": 15.9, "mean_absolute_difference_in_changes_between_members_as_percent_of_their_mean_size": 21.0}}}]}